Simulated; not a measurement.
{"formula": "Ca2Rh2Zn", "space_group": "Immm", "property": "orbital make-up of the electronic states", "method": {"name": "r²SCAN, with Löwdin's projections of the states", "program": "our DFT code", "known_error": "In our tests on 61 crystals, our DFT code and VASP agreed within 0.05 eV on a centre and 1 point on a share nine times in ten, but another choice of orbitals often changes a share by 10 to 60% of itself, and typically moves a centre by 0.1 eV, or by 0.3 for an early metal's d and 0.7 for a metal's p."}, "notes": ["Our DFT code projects the states on free atoms' orbitals, made orthogonal by Löwdin's method, and our own script averages over energy, so counts and shares are approximate.", "A shell's centre is the mean energy of the middle 80% of its filled states, over all its element's atoms, and its marks are the means around their 10% and 90% points. Its count includes its share of the bonds, so a formally empty shell has one too.", "In our tests against measurement (in arXiv:1505.05245 and arXiv:2007.11150), r²SCAN put the d states of Zn and Cd 1.6 to 3.2 eV too high.", "Energies are from the Fermi level, and states are counted down to −12 eV, or −17 for Zn 3d. A shell may have gaps between its marks, so its centre is a mean and needn't be a level. Weight in a distant band can pull a mark far out, and the centre too.", "Densities of states are of both spins, and are converged to about 5%, except beside narrow peaks and in dips. Those at the Fermi level are averaged over about 0.1 eV, so beside a steep edge they take in its tail.", "The rest of the states lies in shells that aren't named, such as most elements' outer s, or in no orbital, as between the atoms. Most metals' empty p shells aren't projected on, so their neighbours' counts and shares take in part of that weight.", "The empty d shell of Ca is projected on for the shares, and not for the counts.", "The d shell of Ca is wide enough to take in part of the neighbours' states, so its weight at the Fermi level can be too high."], "values": {"filled_shells": {"Rh 4d": {"electrons_per_atom": 8.9, "centre_eV": -1.78, "lower_mark_eV": -2.9, "upper_mark_eV": -0.6}, "Zn 3d": {"electrons_per_atom": 10.0, "centre_eV": -6.91, "lower_mark_eV": -7.0, "upper_mark_eV": -6.8}}, "states_at_the_fermi_level_per_eV_per_atom": 0.43, "mean_states_per_eV_per_atom_in_ranges_from_the_fermi_level": {"−1.5 to 0 eV": 1.12, "−0.3 to 0 eV": 0.69, "0 to 0.3 eV": 0.39, "0 to 1.5 eV": 0.41}, "shares_at_the_fermi_level_percent": {"Rh 4d": 49, "Ca 3d": 17, "Zn 3d": 1, "the rest": 32}, "states_at_the_fermi_level_per_eV_per_atom_of_its_element": {"Ca 3d": 0.19, "Rh 4d": 0.54, "Zn 3d": 0.019}}, "structure": {"cell": {"a": 4.08, "b": 5.67, "c": 8.664}, "sites": [["Ca", "4i", 0, 0, 0.2968], ["Rh", "4g", 0, 0.2649, 0], ["Zn", "2b", 0, 0.5, 0.5]], "relaxed_in": "r²SCAN", "starting_structure": "a calculated one from the Open Quantum Materials Database"}, "ground_state": {"method": "r²SCAN", "program": "our DFT code", "energy_above_hull_meV_per_atom": 0, "magnetic_order": "none"}, "notes_on_the_results": {"notes": ["Within 1.5 eV of the Fermi level the density of states, per eV and atom and averaged over about 0.1 eV, is highest (2.40) at −1.30 eV. It stays above half of that from −1.88 to −1.12 eV, which reaches beyond those 1.5 eV. Within 1.5 eV of the Fermi level it is lowest (0.37) at +0.30 eV."]}, "run_times": {"this_property": ["Our DFT code, r²SCAN single point with density of states, 2 runs (5 atoms, 11×11×11 k-mesh, 20×20×20 k-mesh for the density of states): 23 to 34 s each on 16 vCPUs (AMD EPYC).", "Of these, the runs added for the analysis of the shells (methods run: r²SCAN) used 6.1 vCPU-minutes.", "Of these, the runs added for the analysis of the Fermi level (methods run: r²SCAN) used 9.1 vCPU-minutes.", "A calculation may also rest on runs that weren't added for it."]}}